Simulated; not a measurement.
{"formula": "BiCr2TiO8", "space_group": "Cmmm", "property": "band gap", "method": {"name": "HSE06, without phonons or spin–orbit coupling", "program": "The DFT code, with its own PAW data", "known_error": "In our tests on 44 magnetic insulators of 3d metals, HSE06 missed the measured gap, mostly an edge of absorption, by 0.7 eV on average, and was usually too wide."}, "notes": ["Spin–orbit coupling, which is left out, may narrow or close this gap.", "In our tests on 266 insulators with bismuth, it took 0.45 eV off the gap in the median, and up to 1.7.", "HSE06 can hold up moments and open a false gap in a compound that is really a metal, as many with one d electron or a mixed valence are.", "HSE06 with spin–orbit coupling isn't set up here for magnets.", "The remaining notes are on the crystal's structure and ground state.", "r²SCAN+U can choose the wrong magnetic order, or give one to a crystal that really has none."], "caution": "The crystal's structure or ground state is in some doubt; see the notes after the results.", "structure": {"cell": {"a": 6.483, "b": 6.516, "c": 6.18}, "sites": [["Bi", "2a", 0, 0, 0], ["Cr", "4l", 0, 0.5, 0.2622], ["Ti", "2d", 0, 0, 0.5], ["O", "4g", 0.3183, 0, 0], ["O", "4h", 0.3083, 0, 0.5], ["O", "8n", 0, 0.2017, 0.2672]], "relaxed_in": "r²SCAN+U (U = 1 eV on Cr and 1.4 eV on Ti)", "starting_structure": "a calculated one from the Alexandria database"}, "values": {"band_gap_eV": 0.7, "gap_type": null, "least_direct_gap_eV": null, "band_gap_with_spin_orbit_eV": null, "sizes_of_the_largest_moments_within_atomic_spheres_μB": {"Cr": 2.34, "O": 0.35}}, "ground_state": {"method": "r²SCAN+U", "program": "dft", "energy_above_hull_meV_per_atom": 112, "band_gap_eV": 0.0, "band_gap_with_spin_orbit_eV": 0.0, "magnetic_order": "ferromagnetic"}, "notes_on_the_results": {"notes": ["By itself the majority spin has a gap of 0.70 eV, and the minority spin one of 2.10.", "The band edges were sought over the whole zone, but the least direct gap wasn't.", "HSE06's state is the lowest that the DFT code found in a search among other orbitals, spin states and valences, in the ground state's cell and magnetic order.", "It lies 4.7 meV per atom below the state that HSE06 reaches without a search, which has no gap.", "Atoms of O whose moments are alike in size in r²SCAN+U, at about 0.14 μB, have from 0.01 to 0.35 μB in it.", "Its electrons have less symmetry than the structure, which wasn't relaxed in that state.", "A distortion would probably widen the gap.", "The search can miss a lower state, and doesn't try orders of the charges or orbitals that need a larger cell.", "The gap is from a k-mesh of 108 points, and changes by under 1% on one of 256.", "The structure was relaxed as a metal's, since r²SCAN+U leaves it no gap.", "The remaining notes are on the crystal's structure and ground state.", "The crystal comes out as a metal with its U, which suits insulators: a U favours moments, and an order of charges or orbitals that would open a gap can be missed."]}, "run_times": {"this_property": ["HSE06 single point (12 atoms, 108 k-points, spin-polarised): 26 s on 16 vCPUs (Intel Xeon).", "HSE06 search for a lower state of the electrons (12 atoms, 108 k-points, spin-polarised): 7.2 min on 16 vCPUs (Intel Xeon).", "HSE06 single point with a search for the band edges (12 atoms, 108 k-points, spin-polarised): 36 s on 16 vCPUs (Intel Xeon).", "HSE06 single point with a search for the band edges, on a denser k-mesh (12 atoms, 256 k-points, spin-polarised): 72 s on 16 vCPUs (Intel Xeon).", "Together these used 2.5 vCPU-hours."]}}